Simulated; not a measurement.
{"formula": "Sc6In2N", "space_group": "Fm-3m", "property": "Bader charges", "method": {"name": "r²SCAN, with Bader's analysis of the density", "program": "our DFT code", "known_error": "In our tests on over 100 crystals, our DFT code's and VASP's mean charges of an element differed by 0.01 e in the median, and by about 0.3 e at most, in perchlorates, where our DFT code's match a calculation with all the electrons."}, "notes": ["A Bader charge is not an oxidation state: in a salt it's usually smaller, and in an alloy it also counts how the atoms share the space.", "Our own script averages the atoms' charges, and gives any maximum of the density on a bond between two like atoms of a non-metal or metalloid to those atoms.", "Electrons between the atoms, as in an electride, count as an atom's unless the density has a maximum there."], "caution": "The crystal's structure or ground state is in some doubt; see the notes after the results.", "structure": {"cell": {"a": 9.006}, "sites": [["Sc", "24e", 0.2448, 0, 0], ["In", "8c", 0.25, 0.25, 0.25], ["N", "4a", 0, 0, 0]], "relaxed_in": "r²SCAN", "starting_structure": "a calculated one from the Alexandria database"}, "values": {"mean_charges_e": {"Sc": 1.28, "In": -2.45, "N": -2.13}, "mean_basin_volumes_Å3": {"Sc": 13.8, "In": 40.0, "N": 14.8}, "electrons_outside_the_atoms_per_formula_unit": 0.65}, "ground_state": {"method": "r²SCAN", "program": "our DFT code", "energy_above_hull_meV_per_atom": 44, "magnetic_order": "ferromagnetic", "kind_of_order_is_decided_in_this_method": false}, "notes_on_the_results": {"notes": ["The density has maxima away from the nuclei, whose 0.65 electrons per formula unit belong to no atom.", "The basins leave out 3% of the cell, where the density is under 0.001 electrons per bohr³ or belongs to no atom.", "The remaining notes are on the crystal's structure and ground state.", "The magnetic order is undecided, since the lowest states are too close to rank with confidence. DFT often gives a metal weak moments that the real one lacks, so this one's may not be real."]}, "run_times": {"this_property": ["Our DFT code, r²SCAN single point with Bader charges (9 atoms, 8×8×8 k-mesh, spin-polarised): 22 s on 4 vCPUs (AMD EPYC)."]}}